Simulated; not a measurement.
{"formula": "Y2PtCuAl4", "space_group": "Amm2", "property": "plasma frequency and Fermi velocity", "method": {"name": "r²SCAN", "program": "The DFT code and BoltzTraP2 26.3.1", "known_error": "In our tests on 28 metals, its plasma frequencies missed the measured ones by 13% in the median and were mostly too high, most of all in the magnets Fe and FeSn, at 1.7 and 2.6 times the measured."}, "notes": ["BoltzTraP2 interpolated the bands from 630 irreducible k-points. The sums over the Fermi surface are at 300 K, without spin–orbit coupling. The plasma frequency is Drude's, unscreened. All electrons are taken to have one mean free path λ, which isn't calculated. Correlations that make electrons heavier are left out."], "values": {"plasma_frequency_eV": 3.41, "rms_fermi_velocity_1e5_m_per_s": 6.03, "resistivity_times_mean_free_path_1e-16_ohm_m2": 26.2, "lowest_plasma_frequency_eV": 2.37, "highest_plasma_frequency_eV": 4.13, "resistivity_times_mean_free_path_along_best_axis_1e-16_ohm_m2": 18.1, "resistivity_times_mean_free_path_along_worst_axis_1e-16_ohm_m2": 48.6}, "structure": {"cell": {"a": 6.826, "b": 4.224, "c": 10.264}, "sites": [["Y", "2a", 0, 0, 0], ["Y", "2b", 0.5, 0, 0.1388], ["Pt", "2a", 0, 0, 0.2811], ["Cu", "2b", 0.5, 0, 0.8593], ["Al", "4c", 0.1986, 0, 0.7179], ["Al", "4c", 0.3069, 0, 0.4246]], "relaxed_in": "r²SCAN", "starting_structure": "a calculated one from the Open Quantum Materials Database"}, "ground_state": {"method": "r²SCAN", "program": "dft", "energy_above_hull_meV_per_atom": 6, "magnetic_order": "none"}, "notes_on_the_results": {"notes": ["The plasma frequency is 4.13 eV along b, 3.50 along c and 2.37 along a, with a root mean square of 3.41. On their own k-mesh, these sums have 0.23 states per eV and atom at the Fermi level.", "The resistivity times λ is 18.1 × 10⁻¹⁶ Ω m² along b, 25.7 along c and 48.6 along a, with a harmonic mean of 26.2."]}, "run_times": {"this_property": ["r²SCAN single point with band energies (8 atoms, 288 k-points, bands at 102 k-points): 27 s on 4 vCPUs (AMD EPYC).", "r²SCAN single point with band energies, 4 runs (8 atoms, 288 k-points): from 13 s (bands at 320 k-points) to 17 s (bands at 630 k-points) on 16 vCPUs (AMD EPYC), summing to 62 s.", "BoltzTraP2, band interpolation and Boltzmann transport, 3 runs (8 atoms, 4 bands): from 4 s (102 irreducible k-points) to 5 s (630 irreducible k-points) on 4 vCPUs (AMD EPYC), summing to 13 s.", "Together these used 19 vCPU-minutes."]}}